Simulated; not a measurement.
{"formula": "Na3Sc2PaTe6", "space_group": "C2/m", "property": "orbital make-up of the electronic states", "method": {"name": "r²SCAN+rVV10, with Löwdin's projections of the states", "program": "our DFT code", "known_error": "In our tests on 61 crystals, our DFT code and VASP agreed within 0.05 eV on a centre and 1 point on a share nine times in ten, but another choice of orbitals often changes a share by 10 to 60% of itself, and typically moves a centre by 0.1 eV, or by 0.3 for an early metal's d and 0.7 for a metal's p."}, "notes": ["Our DFT code projects the states on free atoms' orbitals, made orthogonal by Löwdin's method, and our own script averages over energy, so counts and shares are approximate.", "A shell's centre is the mean energy of the middle 80% of its filled states, over all its element's atoms, and its marks are the means around their 10% and 90% points. Its count includes its share of the bonds, so a formally empty shell has one too.", "Energies are from the Fermi level, and states are counted down to −12 eV, or −17 for Sc 3d, Pa 6d, Te 5s and Te 5p. A shell may have gaps between its marks, so its centre is a mean and needn't be a level. Weight in a distant band can pull a mark far out, and the centre too.", "In reality the 5f states of Pa are much changed by spin–orbit coupling and by correlation, which are left out, so their figures are only a rough guide.", "Densities of states are of both spins, and are converged to about 5%, except beside narrow peaks and in dips. Those at the Fermi level are averaged over about 0.1 eV, so beside a steep edge they take in its tail.", "The rest of the states lies in shells that aren't named, such as most elements' outer s, or in no orbital, as between the atoms. Most metals' empty p shells aren't projected on, so their neighbours' counts and shares take in part of that weight.", "The d shells of Sc and Pa are wide enough to take in part of the neighbours' states, so their weight in the filled states and at the Fermi level can be too high.", "These states are calculated without spin–orbit coupling, which would split Te 5p.", "The remaining notes are on the crystal's structure and ground state.", "Few compounds of Pa have been made, so a missing competing phase is likelier than usual.", "A partly filled 5f shell has several states in r²SCAN, and a calculation can end in one that is up to 0.1 eV per atom above the lowest, with another gap and another ranking of the magnetic orders. In our tests, r²SCAN's volumes for metals with moments on uranium, plutonium or americium ran from 6% too small to 15% too large.", "The ground state's moments on protactinium are the spins alone, without the orbital moments that spin–orbit coupling brings. The real moments on protactinium, and their order, may be quite different, and in many such metals they vanish.", "DFT can miss strong correlation in the 5f bands of protactinium, so the real states at the Fermi level may be quite different.", "r²SCAN+rVV10 can give a metal moments that are too large, or that the real one lacks, and can choose the wrong order."], "caution": "The crystal's structure or ground state is in some doubt; see the notes after the results.", "values": {"filled_shells": {"Sc 3d": {"electrons_per_atom": 1.7, "centre_eV": -3.12, "lower_mark_eV": null, "upper_mark_eV": -0.5}, "Pa 6d": {"electrons_per_atom": 2.6, "centre_eV": null, "lower_mark_eV": null, "upper_mark_eV": -2.0}, "Pa 5f": {"electrons_per_atom": 1.9, "centre_eV": -1.16, "lower_mark_eV": -3.3, "upper_mark_eV": -0.2}, "Te 5s": {"electrons_per_atom": 1.7, "centre_eV": -11.85, "lower_mark_eV": -12.3, "upper_mark_eV": -11.0}, "Te 5p": {"electrons_per_atom": 4.7, "centre_eV": -3.45, "lower_mark_eV": -4.8, "upper_mark_eV": -2.3}}, "states_at_the_fermi_level_per_eV_per_atom": 0.55, "mean_states_per_eV_per_atom_in_ranges_from_the_fermi_level": {"−1.5 to 0 eV": 0.11, "−0.3 to 0 eV": 0.27, "0 to 0.3 eV": 0.7, "0 to 1.5 eV": 1.18}, "shares_at_the_fermi_level_percent": {"Sc 3d": 45, "Pa 5f": 33, "Pa 6d": 10, "Te 5p": 5, "the rest": 6}, "states_at_the_fermi_level_per_eV_per_atom_of_its_element": {"Sc 3d": 1.51, "Pa 6d": 0.68, "Pa 5f": 2.22, "Te 5s": 0.005, "Te 5p": 0.052}}, "structure": {"cell": {"a": 7.412, "b": 12.864, "c": 7.852, "beta": 108.45}, "sites": [["Na", "2a", 0, 0, 0], ["Na", "4g", 0, 0.3386, 0], ["Sc", "4h", 0, 0.1671, 0.5], ["Pa", "2d", 0, 0.5, 0.5], ["Te", "4i", 0.2297, 0, 0.7298], ["Te", "8j", 0.2506, 0.3266, 0.7311]], "relaxed_in": "r²SCAN+rVV10", "starting_structure": "a calculated one from the Alexandria database"}, "ground_state": {"method": "r²SCAN+rVV10", "program": "our DFT code", "energy_above_hull_meV_per_atom": 20, "magnetic_order": "ferromagnetic", "kind_of_order_is_decided_in_this_method": false}, "notes_on_the_results": {"notes": ["Part of Pa 6d lies far down, among the s bands, which pull its lower mark down to −11.8 eV, and can pull its centre too, which comes out at −4.59 eV, so neither is given as a value.", "Part of Sc 3d lies far down, among the s bands, which pull its lower mark down to −7.3 eV, so that isn't given as a value.", "Within 1.5 eV of the Fermi level the density of states, per eV and atom and averaged over about 0.1 eV, is highest (2.04) at +1.05 eV. It stays above half of that from +0.83 to +1.38 eV. Unaveraged, it is under 0.002, as in a gap or a very light band, from about −1.58 to −0.63 eV.", "The remaining notes are on the crystal's structure and ground state.", "The magnetic order is undecided, since an order that lay near or below parallel spins in rougher runs has no final run on this structure."]}, "run_times": {"this_property": ["Our DFT code, r²SCAN+rVV10 single point with density of states, with its SCF unconverged (24 atoms, 100 k-points, 480-point k-mesh for the density of states, spin-polarised): 19 min on 16 vCPUs (Intel Xeon).", "Our DFT code, r²SCAN+rVV10 single point with density of states (24 atoms, 100 k-points, 480-point k-mesh for the density of states, spin-polarised): 55 min on 32 vCPUs (Intel Xeon).", "Together these used 35 vCPU-hours."]}}